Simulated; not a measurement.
{"series": "Mo(PhEt)2* → Mo(PhEt)* + PhEt* (PhEt is ethylbenzene, C8H10) on Mo(321)", "what_changes": "the layer that covers the face", "about": "These values are gathered from the members' own records, and the series may have further members that aren't given here. A pair of members is compared in the methods that have both. The methods disagree on it if two put it in opposite orders, each by more than any stated margin, and it's otherwise too close to tell if one is within that margin. Signs are counted likewise. A percentage is null where the mean size is within the margin. Agreement between methods doesn't show that they're right.", "quantities": [{"quantity": "the top above the free molecule, in eV", "methods_and_checks": ["Plane-wave PAW DFT. rev-vdW-DF2 made the structures and vibrations, from starts that learned potentials proposed, and r²SCAN+rVV10, optB88-vdW and RPBE are single points on those structures. optB88-vdW is close kin to rev-vdW-DF2, so their agreement shows little. RPBE has no dispersion, so it binds large fragments too weakly, to the slab and to each other. A star marks what is adsorbed. Energies are electronic, with no zero-point energy unless they say so. PET-MAD ran with D3 dispersion. A covered cell keeps its whole layer, and no barrier to getting through that is counted. Against 15 barriers of small molecules on Ru, Rh, Ir and NiAl, derived from measurements (three are those of functionals that match molecular beams, one of them RPBE), the mean absolute error was 0.41 eV (46% of the mean size) in rev-vdW-DF2, 0.50 (55%) in r²SCAN+rVV10, 0.35 (39%) in optB88-vdW and 0.16 (18%) in RPBE. On average rev-vdW-DF2 put the 7 from the gas 0.56 eV (77%) too low, the 5 splittings on the surface 0.29 eV (31%) too low and the 3 recombinations 0.28 eV (22%) too high. In rev-vdW-DF2, 29 differences between them of over 0.2 eV (0.87 on average) were 58% off, and 86% had the right sign. So rev-vdW-DF2 missed our pass mark (0.2 eV and 25%, with differences under 50% off and 85% right in sign). RPBE met it. Trends between faces are barely tested. No measured case had a halogen, a precursor or a large ligand, or was on Mo or a silicide. That check is of clean faces. Among spectators only two values were checked, water's binding among O on Ru and CO's barrier to burning among O on Rh (with 0.44 of a layer, against the measured 0.5), and the mean absolute error was 0.18 eV (20% of the mean size) in rev-vdW-DF2, 0.33 (37%) in r²SCAN+rVV10, 0.18 (21%) in optB88-vdW and 0.27 (30%) in RPBE. These are too few for a pass."], "members": [{"member": "none", "rev-vdW-DF2": -5.42, "r²SCAN+rVV10": -6.0, "optB88-vdW": -5.27, "RPBE": -2.62}, {"member": "PhEt*, 1 in the cell, or 0.6 a nm² (PhEt is ethylbenzene, C8H10)", "note": "Its own record lists doubts.", "rev-vdW-DF2": -5.15, "r²SCAN+rVV10": -5.66, "optB88-vdW": -5.06, "RPBE": -1.89}, {"member": "CO*, 9 in the cell, or 5.4 a nm²", "note": "Its own record lists doubts.", "rev-vdW-DF2": -3.79, "r²SCAN+rVV10": -3.99, "optB88-vdW": -3.96, "RPBE": -0.63}, {"member": "H*, 13 in the cell, or 7.8 a nm²", "note": "Its own record lists doubts.", "rev-vdW-DF2": -4.53, "r²SCAN+rVV10": -4.98, "optB88-vdW": -4.26, "RPBE": -1.29}, {"member": "O*, 13 in the cell, or 7.8 a nm²", "note": "The Mo–C distance is already 2.89 Å in the minimum before this saddle, which is past what counts as a bond. Its own record lists doubts.", "rev-vdW-DF2": -2.7, "r²SCAN+rVV10": -3.23, "optB88-vdW": -2.74, "RPBE": 0.59}, {"member": "NH*, 15 in the cell, or 9.0 a nm²", "note": "The Mo–C distance is already 2.70 Å in the minimum before this saddle, which is past what counts as a bond. Its own record lists doubts. ", "rev-vdW-DF2": -0.6, "r²SCAN+rVV10": -1.08, "optB88-vdW": -0.55, "RPBE": 2.79}], "agreement": {"margin": 0.05, "all methods but RPBE": {"on_each_member's_sign": {"agree": 6, "disagree": 0}, "on_each_pair's_order": {"agree": 15, "disagree": 0}}, "all methods": {"on_each_member's_sign": {"agree": 4, "disagree": 2}, "on_each_pair's_order": {"agree": 15, "disagree": 0}}, "r²SCAN+rVV10 against rev-vdW-DF2": {"on_each_member's_sign": {"agree": 6, "disagree": 0}, "on_each_pair's_order": {"agree": 15, "disagree": 0}, "mean_difference": -0.458, "mean_absolute_difference_as_percent_of_the_mean_size": 12.4, "mean_absolute_difference_in_changes_between_members_as_percent_of_their_mean_size": 6.7}, "optB88-vdW against rev-vdW-DF2": {"on_each_member's_sign": {"agree": 6, "disagree": 0}, "on_each_pair's_order": {"agree": 15, "disagree": 0}, "mean_difference": 0.0583, "mean_absolute_difference_as_percent_of_the_mean_size": 3.5, "mean_absolute_difference_in_changes_between_members_as_percent_of_their_mean_size": 8.7}, "RPBE against rev-vdW-DF2": {"on_each_member's_sign": {"agree": 4, "disagree": 2}, "on_each_pair's_order": {"agree": 15, "disagree": 0}, "mean_difference": 3.19, "mean_absolute_difference_as_percent_of_the_mean_size": 86.3, "mean_absolute_difference_in_changes_between_members_as_percent_of_their_mean_size": 10.4}}}]}